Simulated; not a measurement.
{"formula": "PtIr2Te6", "space_group": "C2/m", "property": "Bader charges", "method": {"name": "r²SCAN+rVV10, with Bader's analysis of the density", "program": "our DFT code", "known_error": "In our tests on over 100 crystals, our DFT code's and VASP's mean charges of an element differed by 0.01 e in the median, and by about 0.3 e at most, in perchlorates, where our DFT code's match a calculation with all the electrons."}, "notes": ["Sites are numbered by element in the order of the structure's list, and are given only where an element's atoms differ by 0.05 e or more.", "A Bader charge is not an oxidation state: in a salt it's usually smaller, and in an alloy it also counts how the atoms share the space.", "Our own script averages the atoms' charges, and gives any maximum of the density on a bond between two like atoms of a non-metal or metalloid to those atoms.", "Electrons between the atoms, as in an electride, count as an atom's unless the density has a maximum there.", "The values leave out spin–orbit coupling."], "values": {"mean_charges_e": {"Pt": -0.46, "Ir": -0.42, "Te": 0.22}, "charges_of_unlike_sites_e": {"Te1": 0.15, "Te2": 0.21, "Te3": 0.28}, "mean_basin_volumes_Å3": {"Pt": 21.2, "Ir": 20.7, "Te": 26.4}}, "structure": {"cell": {"a": 20.03, "b": 4.039, "c": 5.471, "beta": 91.25}, "sites": [["Pt", "2a", 0, 0, 0], ["Ir", "4i", 0.34, 0, 0.5035], ["Te", "4i", 0.1223, 0, 0.2143], ["Te", "4i", 0.2204, 0, 0.7363], ["Te", "4i", 0.4544, 0, 0.2841]], "relaxed_in": "r²SCAN+rVV10", "starting_structure": "a calculated one from the Open Quantum Materials Database"}, "ground_state": {"method": "r²SCAN+rVV10", "program": "our DFT code", "energy_above_hull_meV_per_atom": 66, "magnetic_order": "none"}, "run_times": {"this_property": ["Our DFT code, r²SCAN+rVV10 single point with Bader charges (9 atoms, 400 k-points): 21 s on 16 vCPUs (AMD EPYC)."]}}